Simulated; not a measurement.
{"formula": "Nb7B4C4", "space_group": "Immm", "property": "electric field gradients and quadrupole couplings", "method": {"name": "r²SCAN", "program": "dft", "known_error": "In our tests on 74 crystals, 83 quadrupole couplings of various elements lay typically 10% from the measured ones, and within 25% four times in five, though small ones can be far off."}, "notes": ["The gradients are for atoms at rest. Vzz is the tensor's principal value of largest size. A coupling is the size of eQVzz/h, for the isotope's tabulated quadrupole moment Q (Stone, IAEA, INDC(NDS)-0833, 2021). A site's number counts its element's sites in the structure's order."], "caution": "Some of these results are doubtful; see the notes after them.", "structure": {"cell": {"a": 3.15, "b": 3.224, "c": 32.28}, "sites": [["Nb", "2a", 0, 0, 0], ["Nb", "4j", 0.5, 0, 0.0815], ["Nb", "4j", 0.5, 0, 0.2142], ["Nb", "4j", 0.5, 0, 0.3529], ["B", "4i", 0, 0, 0.4717], ["B", "4j", 0.5, 0, 0.4423], ["C", "4j", 0.5, 0, 0.1473], ["C", "4j", 0.5, 0, 0.2849]], "relaxed_in": "r²SCAN", "starting_structure": "a measured one from the Crystallography Open Database"}, "values": {"sites": {"Nb1": {"Vzz_1e21_V_per_m2": -3.81, "asymmetry": 0.98, "isotope": "93Nb", "quadrupole_coupling_size_MHz": 29.5, "highest_NQR_line_MHz": 4.5}, "Nb2": {"Vzz_1e21_V_per_m2": -7.24, "asymmetry": 0.18, "isotope": "93Nb", "quadrupole_coupling_size_MHz": 56.0, "highest_NQR_line_MHz": 9.31}, "Nb3": {"Vzz_1e21_V_per_m2": -1.81, "asymmetry": 0.26, "isotope": "93Nb", "quadrupole_coupling_size_MHz": 14.0, "highest_NQR_line_MHz": 2.32}, "Nb4": {"Vzz_1e21_V_per_m2": 2.23, "asymmetry": 0.13, "isotope": "93Nb", "quadrupole_coupling_size_MHz": 17.3, "highest_NQR_line_MHz": 2.88}, "B1": {"Vzz_1e21_V_per_m2": 0.31, "asymmetry": 0.96, "Vzz_axis": "along a", "isotope": "11B", "quadrupole_coupling_size_MHz": 0.301, "highest_NQR_line_MHz": 0.172}, "B2": {"Vzz_1e21_V_per_m2": 0.38, "asymmetry": 0.88, "Vzz_axis": "along c", "isotope": "11B", "quadrupole_coupling_size_MHz": 0.368, "highest_NQR_line_MHz": 0.207}, "C1": {"Vzz_1e21_V_per_m2": -1.17, "asymmetry": 0.04}, "C2": {"Vzz_1e21_V_per_m2": -0.1, "asymmetry": 0.68}}}, "ground_state": {"method": "r²SCAN", "program": "dft", "energy_above_hull_meV_per_atom": 0, "magnetic_order": "none"}, "notes_on_the_results": {"notes": ["By Löwdin's projections, B1's p orbital along the axis of Vzz holds 0.82 electrons, and the two across it 0.88 each on average; B2's p orbital along the axis of Vzz holds 0.87 electrons, and the two across it 0.86 each on average. These counts move charge from anions to cations, so they compare only between sites with like neighbours, and to about 0.03 electron. So small an imbalance says little about the gradient.", "At Nb1, Nb2, Nb3, Nb4, C1 and C2, a coarser mesh of k-points may change the gradient by up to a quarter, or by 0.04 × 10²¹ V/m² where it is small.", "Where the asymmetry is near 1, Vzz's sign and axis say little."]}, "run_times": {"this_property": ["r²SCAN single point with electric field gradients, 2 runs (15 atoms): 7 s (512 k-points) and 12 s (1,323 k-points) on 16 vCPUs (AMD EPYC).", "r²SCAN single point (15 atoms, 512 k-points): 7 s on 16 vCPUs (AMD EPYC).", "Together these used 6.9 vCPU-minutes."]}}